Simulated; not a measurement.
{"formula": "Y3Si6N11", "space_group": "P4bm", "property": "phonon spectrum", "method": {"name": "harmonic phonons by finite displacements in r²SCAN", "program": "The DFT code for the forces and phonopy 4.13 for the interpolation, with our own scripts for the force constants and sums", "known_error": "In our tests of r²SCAN on insulators without moments, the highest optical frequency at Γ, without any longitudinal shift, was typically 1.3% from the measured one (91 crystals) and the entropy at 298 K 1.2% (62), with nine in ten within about 6 and 4%, but one soft polar mode was 30% too low."}, "notes": ["The force constants are from frozen waves at 9 distinct wavevectors, on a superlattice that is at least 19 Å across.", "The LO–TO splitting is from Born charges and ε∞ found by perturbation theory with r²SCAN.", "The optical frequencies at Γ are without the shift of the longitudinal modes.", "The sums over the modes are given whether or not the crystal survives to each temperature, and leave out anharmonicity and thermal expansion.", "An instability between the calculated wavevectors could be missed, as could a weak one to a uniform strain.", "The Debye temperature is that of a Debye spectrum with the same mean frequency, and can lie far from the usual one, which rests on the sound waves.", "The dispersion's lines are in the reciprocal axes of the conventional cell, and run from Γ up to the wave that doubles the primitive cell. A point with * is interpolated, which is least sure for the lowest branches, and can make a real mode imaginary. At ζ = 0 the longitudinal modes have their shift for that direction. Only the lowest and the highest modes are listed, and … stands for the rest.", "The remaining notes are on the crystal's structure and ground state.", "The gap in r²SCAN is typically 20 to 30% too narrow, by our tests."], "values": {"has_imaginary_modes": false, "highest_frequency_cm-1": 1214, "optical_frequencies_at_gamma_cm-1": [92, 92, 106, 108, 124, 127, 127, 137, 158, 165, 173, 173, 176, 176, 192, 192, 202, 207, 209, 213, 213, 215, 220, 220, 221, 221, 223, 257, 264, 264, 288, 293, 293, 297, 299, 307, 317, 317, 334, 360, 373, 373, 396, 396, 399, 403, 408, 418, 418, 418, 437, 451, 451, 453, 456, 477, 479, 479, 505, 505, 506, 508, 521, 524, 524, 557, 557, 559, 559, 583, 590, 590, 590, 643, 662, 665, 665, 688, 691, 694, 694, 702, 702, 730, 730, 736, 736, 742, 760, 779, 784, 874, 874, 874, 875, 880, 901, 901, 918, 925, 925, 932, 936, 936, 956, 969, 976, 980, 992, 1034, 1034, 1042, 1052, 1052, 1084, 1194, 1194], "highest_longitudinal_frequency_at_gamma_cm-1": 1214, "frequencies_at_zone_boundary_cm-1": {"X": [73, 73, 84, 84, 89, 89, 114, 114, 137, 137, 150, 150, 152, 152, 171, 171, 183, 183, 190, 190, 207, 207, 209, 209, 214, 214, 229, 229, 232, 232, 265, 265, 273, 273, 291, 291, 304, 304, 324, 324, 327, 327, 364, 364, 385, 385, 388, 388, 409, 409, 418, 418, 436, 436, 453, 453, 464, 464, 470, 470, 501, 501, 510, 510, 518, 518, 531, 531, 546, 546, 566, 566, 576, 576, 606, 606, 645, 645, 670, 670, 682, 682, 693, 693, 718, 718, 729, 729, 734, 734, 760, 760, 779, 779, 874, 874, 880, 880, 888, 888, 920, 920, 928, 928, 933, 933, 960, 960, 972, 972, 987, 987, 1039, 1039, 1049, 1049, 1082, 1082, 1204, 1204], "M": [84, 84, 86, 86, 98, 98, 115, 115, 118, 118, 154, 154, 162, 162, 163, 163, 176, 176, 190, 190, 206, 206, 208, 208, 213, 213, 228, 228, 245, 245, 256, 256, 261, 261, 280, 280, 323, 323, 344, 344, 347, 347, 360, 360, 368, 368, 377, 377, 408, 408, 413, 413, 428, 428, 459, 459, 466, 466, 481, 481, 502, 502, 502, 502, 518, 518, 523, 523, 549, 549, 567, 567, 579, 579, 606, 606, 643, 643, 662, 662, 678, 678, 713, 713, 716, 716, 727, 727, 730, 730, 761, 761, 776, 776, 875, 875, 881, 881, 895, 895, 915, 915, 925, 925, 931, 931, 965, 965, 972, 972, 987, 987, 1035, 1035, 1052, 1052, 1083, 1083, 1203, 1203], "A": [86, 86, 108, 108, 119, 119, 131, 131, 136, 136, 167, 167, 168, 168, 175, 175, 178, 178, 187, 187, 202, 202, 224, 224, 229, 229, 242, 242, 252, 252, 252, 252, 298, 298, 300, 300, 317, 317, 327, 327, 328, 328, 354, 354, 358, 358, 382, 382, 398, 398, 399, 399, 420, 420, 433, 433, 441, 441, 465, 465, 469, 469, 485, 485, 506, 506, 514, 514, 548, 548, 556, 556, 593, 593, 630, 630, 635, 635, 646, 646, 667, 667, 720, 720, 724, 724, 732, 732, 776, 776, 802, 802, 812, 812, 879, 879, 884, 884, 890, 890, 894, 894, 929, 929, 938, 938, 984, 984, 987, 987, 1001, 1001, 1025, 1025, 1046, 1046, 1058, 1058, 1177, 1177], "Z": [92, 92, 99, 108, 112, 112, 128, 137, 137, 139, 152, 166, 167, 169, 169, 172, 174, 174, 182, 188, 196, 196, 214, 214, 228, 241, 241, 243, 253, 259, 270, 270, 289, 295, 295, 298, 300, 319, 327, 327, 351, 354, 356, 356, 360, 368, 375, 377, 377, 393, 402, 404, 404, 412, 418, 438, 439, 446, 446, 472, 472, 494, 494, 499, 514, 514, 514, 515, 542, 542, 550, 560, 592, 592, 600, 620, 628, 635, 649, 649, 674, 693, 701, 701, 723, 743, 749, 750, 750, 784, 784, 787, 820, 834, 875, 881, 881, 882, 887, 887, 890, 911, 930, 933, 933, 959, 959, 974, 981, 988, 989, 1027, 1027, 1028, 1046, 1051, 1051, 1063, 1176, 1176], "R": [96, 96, 108, 108, 113, 113, 125, 125, 144, 144, 160, 160, 166, 166, 172, 172, 174, 174, 182, 182, 196, 196, 215, 215, 246, 246, 248, 248, 250, 250, 262, 262, 294, 294, 302, 302, 307, 307, 323, 323, 344, 344, 353, 353, 363, 363, 375, 375, 390, 390, 400, 400, 407, 407, 436, 436, 452, 452, 462, 462, 473, 473, 490, 490, 510, 510, 520, 520, 542, 542, 554, 554, 594, 594, 616, 616, 627, 627, 654, 654, 677, 677, 707, 707, 725, 725, 747, 747, 772, 772, 790, 790, 822, 822, 878, 878, 884, 884, 886, 886, 902, 902, 922, 922, 949, 949, 971, 971, 984, 984, 1010, 1010, 1028, 1028, 1045, 1045, 1058, 1058, 1177, 1177]}, "dispersion_cm-1": {"(ζ, 0, 0)": {"ζ = 0": [0, 0, 0, 92, 92, 106, 108, 124, 127, 132, 137, 158, 165, 173, 175, 176, 184, "…", 1052, 1080, 1084, 1194, 1214], "ζ = 1/4*": [40, 48, 64, 89, 93, 103, 110, 113, 131, 136, 137, 155, 157, 167, 175, "…", 1051, 1080, 1084, 1197, 1211], "ζ = 1/2": [73, 73, 84, 84, 89, 89, 114, 114, 137, 137, 150, 150, 152, 152, 171, 171, 183, 183, 190, 190, 207, 207, 209, 209, 214, 214, 229, 229, 232, 232, "…", 987, 987, 1039, 1039, 1049, 1049, 1082, 1082, 1204, 1204]}, "(ζ, ζ, 0)": {"ζ = 0": [0, 0, 0, 92, 92, 106, 108, 124, 127, 132, 137, 158, 165, 173, 175, 176, 184, "…", 1052, 1080, 1084, 1194, 1214], "ζ = 1/4*": [46, 55, 87, 93, 98, 99, 107, 116, 131, 135, 137, 149, 153, 163, 174, "…", 1051, 1081, 1084, 1198, 1209], "ζ = 1/2": [84, 84, 86, 86, 98, 98, 115, 115, 118, 118, 154, 154, 162, 162, 163, 163, 176, 176, 190, 190, 206, 206, 208, 208, 213, 213, 228, 228, 245, 245, "…", 987, 987, 1035, 1035, 1052, 1052, 1083, 1083, 1203, 1203]}, "(0, 0, ζ)": {"ζ = 0": [0, 0, 0, 92, 92, 106, 108, 124, 127, 127, 140, 158, 166, 173, 173, 176, 176, 192, 192, 202, 207, 212, "…", 1042, 1043, 1052, 1052, 1084, 1194, 1194], "ζ = 1/4": [71, 71, 102, 102, 104, 109, 124, 126, 132, 132, 157, 158, 165, 168, 168, 181, 181, 185, 189, 195, 195, "…", 1036, 1045, 1051, 1051, 1075, 1185, 1185], "ζ = 1/2": [92, 92, 99, 108, 112, 112, 128, 137, 137, 139, 152, 166, 167, 169, 169, 172, 174, 174, 182, 188, "…", 1028, 1046, 1051, 1051, 1063, 1176, 1176]}}, "density_of_states": {"bin_width_cm-1": 100, "percent_of_modes": [3, 15, 13, 11, 12, 9, 7, 8, 6, 9, 6, 1, 0]}, "mean_frequency_cm-1": 526, "mean_frequency_by_element_cm-1": {"Y": 167, "Si": 546, "N": 612}, "debye_temperature_of_the_mean_frequency_K": 1008, "widest_gap_cm-1": 92, "branch_groups": [{"branches": 94, "range_cm-1": [0, 834], "kinetic_energy_percent": {"N": 48, "Si": 33, "Y": 19}}, {"branches": 24, "range_cm-1": [874, 1084], "kinetic_energy_percent": {"N": 81, "Si": 19}}, {"branches": 2, "range_cm-1": [1176, 1214], "kinetic_energy_percent": {"N": 82, "Si": 18}}], "zero_point_energy_meV_per_atom": 97.7, "vibrational_free_energy_meV_per_atom": {"50 K": 98, "100 K": 97, "200 K": 91, "298 K": 80, "600 K": 17, "1000 K": -118}, "vibrational_entropy_J_per_K_mol_atoms": {"50 K": 0.6, "100 K": 2.7, "200 K": 8.1, "298 K": 13.4, "600 K": 26.4, "1000 K": 37.9}, "isochoric_heat_capacity_J_per_K_mol_atoms": {"50 K": 1.5, "100 K": 5.0, "200 K": 11.0, "298 K": 15.3, "600 K": 21.3, "1000 K": 23.5}, "isochoric_specific_heat_at_298_K_J_per_g_K": 0.518, "mean_on_site_force_constant_N_per_m": {"Y": 182, "Si": 596, "N": 383}, "rms_displacement_along_one_axis_at_298_K_Å": {"Y": 0.069, "Si": 0.054, "N": 0.072}, "rms_displacement_along_one_axis_at_0_K_Å": {"Y": 0.037, "Si": 0.038, "N": 0.053}, "rms_displacement_by_axis_at_298_K_Å": {"Y": {"c": 0.074, "perpendicular to c": 0.066}, "Si": {"c": 0.053, "perpendicular to c": 0.055}, "N": {"c": 0.066, "perpendicular to c": 0.074}}}, "structure": {"cell": {"a": 9.9, "c": 4.85}, "sites": [["Y", "2a", 0, 0, 0], ["Y", "4c", 0.1826, 0.6826, 0.0128], ["Si", "4c", 0.3809, 0.8809, 0.07], ["Si", "8d", 0.0798, 0.2083, 0.5579], ["N", "2b", 0.5, 0, 0.1012], ["N", "4c", 0.3476, 0.8476, 0.7218], ["N", "8d", 0.0791, 0.2235, 0.2036], ["N", "8d", 0.0793, 0.8189, 0.6799]], "relaxed_in": "r²SCAN", "starting_structure": "a calculated one from the Materials Project"}, "ground_state": {"method": "r²SCAN", "program": "dft", "energy_above_hull_meV_per_atom": 0, "magnetic_order": "none"}, "notes_on_the_results": {"notes": ["The zone's boundary is listed only where a wave doubles the cell. The softest mode there has 60% of its kinetic energy on Y, 20% on Si and 20% on N, and moves the atoms mostly along c. Y moves furthest."]}, "run_times": {"this_property": ["r²SCAN single point (40 atoms, 32 k-points): 88 s on 4 vCPUs (Intel Xeon).", "r²SCAN single point, 147 runs: from 12 s (40 atoms, 32 k-points) to 43 s (80 atoms, 16 k-points) on 16 vCPUs, summing to 67 min.", "r²SCAN single point, 64 runs (160 atoms): from 37 s to 90 s (both of those: 8 k-points) on 16 vCPUs, summing to 61 min.", "r²SCAN DFPT permittivity and Born charges with their ground state (40 atoms, 24 k-points, further k-points of its own for the field's response): 31 s on 16 vCPUs (AMD EPYC).", "phonopy, phonon spectrum and thermal properties from given force constants (40 atoms): 13 s on 4 vCPUs (Intel Xeon).", "phonopy, phonon density of states from given force constants (40 atoms): 4 s on 4 vCPUs (AMD EPYC).", "phonopy, phonon dispersion from given force constants (40 atoms): 3 s on 4 vCPUs (AMD EPYC).", "Together these used 35 vCPU-hours."]}}